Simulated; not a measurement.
{"formula": "AcMg2VN4", "space_group": "Pmn2_1", "property": "relaxed structure and formation energy", "method": {"name": "r²SCAN", "program": "dft", "known_error": "On compounds other than oxides and halides in our tests, it missed measured formation enthalpies by 0.06 eV per atom and volumes by 1.6% on average."}, "notes": ["A learned potential took the relaxation's first steps, and DFT finished it. No distortion of lower symmetry was looked for, except any that an order of spins or orbitals brings, so the crystal may be unstable against one.", "The values with spin–orbit coupling rest on a further run, with no atom moved. All the others leave it out.", "The hull is built from a list of measured and predicted phases of these elements, in the same method. Most of those were relaxed by a learned potential and then loosely by DFT, which in a few left the potential's cell as it was.", "In our tests the cohesive energies of 22 transition metals missed by 0.4 eV per atom on average, and a compound carries its elements' errors in proportion.", "A label such as N1 counts that element's sites, in the structure's order.", "The formation energy is relative to hcp Mg, fcc Ac, bcc V and N₂ molecules.", "Our list of phases has no other structure of this formula, so none was compared.", "Actinium has no stable isotope, so this crystal is radioactive.", "The gap in r²SCAN is typically 20 to 30% too narrow, by our tests."], "structure": {"cell": {"a": 7.256, "b": 5.765, "c": 5.523}, "sites": [["Mg", "4b", 0.2443, 0.1587, 0], ["Ac", "2a", 0, 0.3457, 0.4886], ["V", "2a", 0, 0.7002, 0.0052], ["N", "2a", 0, 0.3795, 0.9738], ["N", "2a", 0, 0.7519, 0.3292], ["N", "4b", 0.2005, 0.8279, 0.8682]], "relaxed_in": "r²SCAN", "before_relaxation": {"source": "a calculated one from the Alexandria database", "space_group": "Pmn2_1", "cell": {"a": 7.275, "b": 5.847, "c": 5.551}, "sites": [["Mg", "4b", 0.2444, 0.1582, 0], ["Ac", "2a", 0, 0.3485, 0.4875], ["V", "2a", 0, 0.6989, 0.0056], ["N", "2a", 0, 0.3799, 0.9711], ["N", "2a", 0, 0.7475, 0.331], ["N", "4b", 0.2024, 0.8278, 0.8705]]}}, "values": {"formation_energy_eV_per_atom": -1.232, "energy_above_hull_meV_per_atom": 0, "cohesive_energy_eV_per_atom": 5.08, "band_gap_eV": 2.72, "gap_is_direct": false, "least_direct_gap_eV": 2.77, "density_g_per_cm3": 5.5, "volume_Å3_per_atom": 14.44, "magnetic_order": "none", "formation_energy_with_spin_orbit_eV_per_atom": -1.232, "band_gap_with_spin_orbit_eV": 2.67, "least_direct_gap_with_spin_orbit_eV": 2.72, "dimensions_of_bonding": 3, "is_polar": true, "nearest_neighbours_Å": {"V–N": 1.8, "Mg–N": 2.07, "Ac–N": 2.48}, "neighbours": {"Mg": "4 N (2 at 2.07, 1 at 2.14 and 1 at 2.19 Å) [MgN₄ tetrahedron, angles 102 to 122°]", "Ac": "5 N at 2.48 to 2.85 Å, 4 V (1 at 3.36, 1 at 3.51 and 2 at 3.64 Å) and 8 Mg at 3.40 to 3.50 Å [1 more N at 3.53 Å]", "V": "4 N (2 at 1.80, 1 at 1.81 and 1 at 1.86 Å), 8 Mg at 3.18 to 3.59 Å and 4 Ac (1 at 3.36, 1 at 3.51 and 2 at 3.64 Å) [VN₄ tetrahedron, angles 105 to 112°]", "N1": "1 V at 1.86 Å, 2 Mg at 2.19 Å and 2 Ac at 2.69 and 2.85 Å", "N2": "1 V at 1.81 Å, 2 Mg at 2.14 Å and 1 Ac at 2.50 Å", "N3": "1 V at 1.80 Å, 2 Mg at 2.07 Å and 1 Ac at 2.48 Å"}, "shortest_distances_of_other_pairs_Å": {"Mg–Mg": 3.31}, "lowest_mixture_of_other_formulas": [{"formula": "Mg2VN3", "space_group": "Cmc2_1", "share_of_atoms": 0.375, "formation_energy_eV_per_atom": -1.161, "structure_is_from": "the Materials Project"}, {"formula": "Ac3V2N6", "space_group": "I4/mmm", "share_of_atoms": 0.229, "formation_energy_eV_per_atom": -1.418, "structure_is_by_analogy": true}, {"formula": "Mg3N2", "space_group": "Ia-3", "share_of_atoms": 0.208, "formation_energy_eV_per_atom": -0.922, "structure_is_from": "the Materials Project"}, {"formula": "Ac3VN5", "space_group": "I4/mcm", "share_of_atoms": 0.188, "formation_energy_eV_per_atom": -1.361, "structure_is_from": "Alexandria"}], "energy_above_that_mixture_meV_per_atom": -24}, "notes_on_the_results": {"notes": ["Through its 4 N, Mg shares an edge with 1 Ac, and corners with 4 Mg (Mg–N–Mg 106 to 120°), 3 Ac and 4 V. Through its 5 N, Ac shares edges with 2 Mg and 1 V, and corners with 6 Mg, 2 Ac (Ac–N–Ac 172°) and 3 V. Through its 4 N, V shares an edge with 1 Ac, and corners with 8 Mg and 3 Ac.", "The relaxed crystal is itself among the listed phases, one from Alexandria.", "No moments survive from a start with parallel spins.", "The band gap is indirect, from the zone-boundary point k = (0, 0.5, 0) to a point near k = (0.46, 0.28, 0.43). The least direct gap lies at the zone-boundary point k = (0, 0.5, 0). Here k is in the reciprocal axes of the conventional cell."]}, "run_times": {"relaxation_and_ground_state": ["The learned potential PET-OMat, first guess at the structure, which DFT may not use (16 atoms): 10 s on 4 vCPUs (Intel Xeon).", "r²SCAN single point, 3 runs (16 atoms): from 12 s (36 k-points) to 68 s (48 k-points, spin-polarised) on 4 vCPUs (Intel Xeon), summing to 2.1 min.", "r²SCAN relaxation (16 atoms, 48 k-points, 9 steps): 2.6 min on 4 vCPUs (Intel Xeon).", "r²SCAN single point with band energies (16 atoms, 36 k-points, bands at 72 k-points): 25 s on 16 vCPUs (AMD EPYC).", "r²SCAN single point with band energies, 2 runs (16 atoms, 36 k-points): 29 s (bands at 25 k-points) and 39 s (bands at 37 k-points) on 4 vCPUs (Intel Xeon).", "r²SCAN+SOC single point with band energies (16 atoms, 36 k-points, bands at 14 k-points): 33 s on 16 vCPUs (AMD EPYC).", "Together these used 39 vCPU-minutes."]}}